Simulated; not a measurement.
{"formula": "Ba5Se4S", "space_group": "Immm", "property": "point defect", "of": {"defect": "interstitial Se"}, "method": {"name": "r²SCAN+rVV10 supercell at one k-point, searched from several starting structures in PBEsol, corrected for its size, and set against HSE06's band edges", "program": "VASP 6.6.1, with our DFT code for the band edges and the permittivity, and pydefect 0.10.1 for the correction"}, "notes": ["Charges from +2 to −2 were calculated, in a supercell of 50 atoms whose images lie 11.4 Å apart. There, at one mean-value k-point, away from Γ, VASP relaxed 44 defect structures with PBEsol, and then, with r²SCAN+rVV10, the best at each charge that the defect held. A relaxation stops, often at its first step in the second functional, once it is predicted to gain under 4 meV more in the first or 8 meV in the second, and that gain is counted. One that runs out of steps may have up to 50 meV left. The size correction (after Kumagai and Oba) uses a static permittivity of 12.1 to 12.5 by axis.", "Each charge's spin was chosen at a k-point that splits degenerate levels, and in PBEsol unless another came close there, so a higher one may be the true one.", "The remaining notes are on the crystal's structure and ground state.", "The gap in r²SCAN+rVV10 is typically 20 to 30% too narrow, by our tests."], "structure": {"cell": {"a": 4.64, "b": 6.57, "c": 23.216}, "sites": [["Ba", "2a", 0, 0, 0], ["Ba", "4i", 0, 0, 0.2007], ["Ba", "4i", 0, 0, 0.4036], ["Se", "4j", 0.5, 0, 0.0996], ["Se", "4j", 0.5, 0, 0.3016], ["S", "2d", 0.5, 0, 0.5]], "relaxed_in": "r²SCAN+rVV10", "starting_structure": "a calculated one from the Alexandria database"}, "values": {"host_band_gap_eV": 2.84, "stable_charges": [2, 0, -2], "transition_levels": [{"charges": "+2/0", "above_valence_band_eV": 0.28, "below_conduction_band_eV": 2.56}, {"charges": "0/-2", "above_valence_band_eV": 2.46, "below_conduction_band_eV": 0.38}], "formation_energy_with_fermi_level_at_valence_band_top_eV": {"+2": 0.4, "+1": 0.81, "0": 0.95, "-2": 5.87}, "formation_energy_with_fermi_level_in_mid_gap_eV": 0.95, "growth_for_these_energies": {"favours_the_defect": "most", "chemical_potentials_from_elements_at_0_K_eV": {"Se": -0.14}, "in_equilibrium_with": ["solid BaSe from the Materials Project", "solid BaSe₃ from the Materials Project"]}, "opposite_growth": {"chemical_potentials_from_elements_at_0_K_eV": {"Se": -4.79}, "in_equilibrium_with": ["elemental Ba", "solid BaSe from the Materials Project"], "adds_to_formation_energy_eV": 4.65}}, "ground_state": {"method": "r²SCAN+rVV10", "program": "our DFT code", "energy_above_hull_meV_per_atom": 4, "magnetic_order": "none"}, "notes_on_the_results": {"notes": ["Aligned by the mean electrostatic potential, HSE06's valence-band top lies 0.33 eV below r²SCAN+rVV10's, and its conduction-band bottom 0.27 eV above r²SCAN+rVV10's, whose gap is 2.24 eV with the supercell's settings. Unless it is said below, a deep level stays put while those edges move, so its depth changes by that edge's shift.", "The level (+2/0) takes more than one electron at once (negative U), and there the charge +1 lies 0.14 eV higher. The level (0/−2) takes more than one electron at once (negative U), and there the charge −1 lies 0.25 eV higher with its hole self-trapped (and its self-interaction taken out).", "At a charge of −2, it has 6 Ba at 3.10 to 3.62 Å and 1 S at 3.26 Å, and one S atom has moved 2.9 Å away from it. At a charge of 0, it has 6 Ba at 3.25 to 3.34 Å, and one S atom has moved 4.8 Å away from it. At a charge of +2, it has 3 Se at 2.55 to 2.63 Å and 1 Ba at 2.96 Å, and one Ba atom has moved 0.8 Å away from it.", "These energies put the crystal 4 meV per atom above its competing phases of other formulas, which is within the functional's error, so it is taken as level with them, which narrows the chemical potentials' range or fixes them. From its element at 0 K, whatever else that would form, it costs 0.14 eV less.", "The following capture's numbers are only for information, and aren't settled, since one of its two states is never stable. At a charge of −1 the defect can capture an electron from the conduction-band bottom, which frees 0.62 eV. Its luminescence isn't settled, since the defect has no clear centre, which the size correction needs for a change of charge with the atoms held, so these numbers are only for information. The atoms then move, and give 0.64 eV to phonons, which is more than that, so it gives off no light. Of that relaxation, 0.05 eV is the correction for the cell's size, mostly for the ions' polarisation beyond it. The motion and its forces are only those within the cell. By the forces that set off that motion, the phonons' mean energy is 24 meV, and so the Huang–Rhys factor is 26. The two states' parabolas cross 0.00 eV up, which is the classical barrier to capture without light. Any error in HSE06's gap passes into these energies. This capture is at the level (−1/−2), 2.21 eV above the valence-band top and 0.62 eV below the conduction-band bottom. That isn't among the levels above, since the state at a charge of −1 misses being stable by 0.25 eV where it comes nearest. In that state the hole traps itself. 38% of its orbital is on one S, with 33% on one Se and 8% on one Ba nearby. The S's 4 bonds to Ba, of 2.84 Å, lengthen by between 0.01 and 0.24 Å. The S moves 0.41 Å relative to those neighbours. Of the atoms that hold it, one S and one Se close from 3.26 to 2.75 Å. Stiff modes rule the phonons' mean energy, so the Huang–Rhys factor is a lower bound.", "That near the valence-band top, and at so high a charge, (+2/0) may not lie in the gap at all, given the error of the correction for the cell's size. At charges of +2, 0 and −2, nine of the structures began with this Se exchanged with a nearby S. Low-lying results were relaxed at neighbouring charges too. The promising ones were relaxed with r²SCAN+rVV10 too, and were to count only where they lay over 0.05 eV below the best other structure. In VASP's runs with r²SCAN+rVV10, those led to a lower structure than the rest of the search did, by 0.11 eV at +1, 0.34 eV at 0 and 0.65 eV at −2. At +1, 0 and −2 this Se has taken the place of one S, and lies 0.07 to 0.41 Å from that site. So the defect is there really Se on S's site, with an interstitial S 2.27 to 4.82 Å away. At 0 that S has 1 S at 2.08 Å. No barrier between the forms was calculated, so a higher one may persist, with other levels. Not every stable charge has that form, and a level between two forms holds only in equilibrium, since the atoms have to change places. The distortions that might trap a carrier at −2 were sought only on the Se and the atoms nearest it, which needn't include the displaced S. Once this Se has the site of one S, and that atom lies about 5.1 Å away or more, the two are taken as separate defects, and aren't counted here. Those may together cost less.", "Where this defect's charge is −2, an atom has left its site, or a carrier lies some way off, so the defect has no clear centre. The size correction's point charge is then put at whichever of several places, among the defect's parts, makes the correction largest. One point charge describes so extended a defect only roughly, so that energy and its levels are less sure.", "With the Fermi level at the valence-band top, the formation energy is 3.66 eV at a charge of −1. By these runs that charge is never stable.", "The level (+2/0) lies inside r²SCAN's own valence band, and would leave the gap if it moved with that edge to HSE06's. Only its likeliest places were calculated, so a lower one may have been missed. Only the nearest neighbours are listed, so longer bonds may be left out. HSE06 often makes so wide a gap too narrow, by a few tenths of an eV or, in the widest, by over 2 eV, so levels may lie further from one edge or both than is given, and one just inside the true gap may be missed. The edges' error also passes into the formation energies of charged states, and of those with a shallow or localised carrier."], "on_the_method": {"known_error": "This sort of defect wasn't checked systematically, but donors' levels deeper than 0.1 eV were 0.4 eV from measured ones on average, and anion vacancies' 0.6 eV; formation energies were 0.5 eV off for Schottky and Frenkel pairs, nearly all in halides, and a like calculation of neutral oxygen vacancies was 0.8 eV off."}}, "run_times": {"this_property": ["Our DFT code, r²SCAN single point, 2 runs (10 atoms): 9 s (25 k-points) and 16 s (120 k-points) on 4 vCPUs (AMD EPYC).", "Our DFT code, r²SCAN single point with band energies, 2 runs (10 atoms, 25 k-points): 10 s (bands at 13 k-points) and 20 s (bands at 59 k-points) on 4 vCPUs (AMD EPYC).", "Our DFT code, HSE06 single point with band energies (10 atoms, 25 k-points, bands at 4 k-points): 1.9 min on 16 vCPUs (Intel Xeon).", "Our DFT code, r²SCAN single point with band energies (10 atoms, 64 k-points, bands at 4 k-points): 31 s on 4 vCPUs (Intel Xeon).", "Our DFT code, r²SCAN DFPT Γ-point phonons, permittivity and Born charges with their ground state (10 atoms, 40 k-points, further k-points of its own for the field's response): 61 s on 16 vCPUs (Intel Xeon).", "pydefect, finite-size charge corrections, 44 runs: 2 to 7 s each on 4 vCPUs, summing to 2.0 min.", "Its runs, timed or not, include those on the perfect crystal, and any on an element, but not those behind its hull of competing phases."]}}